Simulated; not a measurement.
{"formula": "Cr3Fe4", "space_group": "I4/mmm", "property": "magnetic ground state among collinear orders", "method": {"name": "r²SCAN", "program": "dft", "known_error": "On metals of V to Ni other than oxides and halides in our tests, it told rightly whether a magnet has a net moment or is an antiferromagnet in 82 of 96, made strong magnets' net moments 14% too large on average, and gave moments to 13 of 22 that have no magnetic order. Its competing phases and elements may have used any of our builds. Put on one zero, their energies agreed within 0.13 meV per atom in nine of ten, but about one magnetic run in fifty ended in another state."}, "notes": ["The moments are spins alone, and a site's is that within a sphere whose radius is about 0.4 of its atom's shortest bond.", "A label such as Cr1 counts that element's sites, in the structure's order.", "r²SCAN puts the magnetic metals Cr, Fe and Co too low in energy beside many of their compounds, so one that has been made can seem unstable, most of all where that element is among its competing phases.", "Plain r²SCAN's moments in the antiferromagnetic metals that we tested were about right where the measured ones are large, but 1 to 2 μB too high where those are about 2 μB or less. Plain r²SCAN also gives moments, small or large, to many metals that have no magnetic order."], "caution": "Some of these results are doubtful; see the notes after them.", "structure": {"cell": {"a": 2.919, "c": 20.065}, "sites": [["Cr", "2a", 0, 0, 0], ["Cr", "4e", 0, 0, 0.2864], ["Fe", "4e", 0, 0, 0.1392], ["Fe", "4e", 0, 0, 0.4284]], "relaxed_in": "r²SCAN", "starting_structure": "a calculated one from the Alexandria database"}, "values": {"magnetic_order": "antiferromagnetic", "kind_of_order_is_decided_in_this_method": true, "net_moment_μB_per_formula_unit": 0.0, "site_moments_μB": {"Cr1": [2.19, -2.19], "Cr2": [2.37, -2.37], "Fe1": [2.76, -2.76], "Fe2": [2.64, -2.64]}, "list_of_orders": [{"order": "the ground state's order (spins opposed in none of the Fe1–Fe2 pairs at 2.48 Å, all of the Cr1–Fe2 pairs at 2.49 Å and all of the Cr2–Cr2 pairs at 2.52 Å)", "energy_meV_per_magnetic_atom": -83}, {"order": "spins opposed in none of the Fe1–Fe2 pairs at 2.48 Å, half of the Cr1–Fe2 pairs at 2.49 Å and all of the Cr2–Cr2 pairs at 2.52 Å", "energy_meV_per_magnetic_atom": -72}, {"order": "spins opposed in none of the Fe1–Fe2 pairs at 2.48 Å, all of the Cr1–Fe2 pairs at 2.49 Å and none of the Cr2–Cr2 pairs at 2.52 Å (0.2 to 1.4 μB on Cr)", "energy_meV_per_magnetic_atom": 0}, {"order": "Cr opposed to Fe (spins opposed in none of the Fe1–Fe2 pairs at 2.48 Å, all of the Cr1–Fe2 pairs at 2.49 Å and none of the Cr2–Cr2 pairs at 2.52 Å) (1.4 μB on Cr)", "energy_meV_per_magnetic_atom": 10.3}, {"order": "Cr opposed to Fe (spins opposed in none of the Fe1–Fe2 pairs at 2.48 Å, all of the Cr1–Fe2 pairs at 2.49 Å and none of the Cr2–Cr2 pairs at 2.52 Å) (1.5 to 2.0 μB on Cr)", "energy_meV_per_magnetic_atom": 10.4}, {"order": "spins opposed in all of the Fe1–Fe2 pairs at 2.48 Å, all of the Cr1–Fe2 pairs at 2.49 Å and all of the Cr2–Cr2 pairs at 2.52 Å (0.5 to 2.0 μB on Cr)", "energy_meV_per_magnetic_atom": 195}]}, "ground_state": {"method": "r²SCAN", "program": "dft", "energy_above_hull_meV_per_atom": 164}, "notes_on_the_results": {"notes": ["By their coarse meshes of k-points, the list's energies can be several meV off.", "Spins are parallel out to 2.47 Å, and opposed in all of the Cr1–Fe2 pairs at 2.51 Å and in all of the Cr2–Cr2 pairs at 2.53 Å.", "This is the lowest state found from 76 collinear starts. The list's distances and energies, per Cr or Fe atom, are from rougher runs with fewer k-points, on one structure close to the final one. With the two compared states relaxed and with the full k-points, this state lies 55 meV per Cr or Fe atom below the state that parallel spins led to. Some spins of a parallel start turned over by themselves, so there is no relaxed parallel state to compare with. The list leaves out further states, from +246 up."]}}